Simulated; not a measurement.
{"formula": "AuCd", "space_group": "Pmma", "property": "Bader charges", "method": {"name": "r²SCAN, with Bader's analysis of the density", "program": "our DFT code", "known_error": "In our tests on over 100 crystals, our DFT code's and VASP's mean charges of an element differed by 0.01 e in the median, and by about 0.3 e at most, in perchlorates, where our DFT code's match a calculation with all the electrons."}, "notes": ["A Bader charge is not an oxidation state: in a salt it's usually smaller, and in an alloy it also counts how the atoms share the space.", "Our own script averages the atoms' charges, and gives any maximum of the density on a bond between two like atoms of a non-metal or metalloid to those atoms.", "Electrons between the atoms, as in an electride, count as an atom's unless the density has a maximum there.", "The values leave out spin–orbit coupling."], "structure": {"cell": {"a": 4.764, "b": 3.232, "c": 4.888}, "sites": [["Au", "2e", 0.25, 0, 0.1994], ["Cd", "2f", 0.25, 0.5, 0.7048]], "relaxed_in": "r²SCAN", "starting_structure": "a measured one from the Crystallography Open Database"}, "values": {"mean_charges_e": {"Au": -0.55, "Cd": 0.55}, "mean_basin_volumes_Å3": {"Au": 21.4, "Cd": 16.2}}, "ground_state": {"method": "r²SCAN", "program": "our DFT code", "energy_above_hull_meV_per_atom": 0, "magnetic_order": "none"}, "run_times": {"this_property": ["Our DFT code, r²SCAN single point with Bader charges (4 atoms, 2,816 k-points): 27 s on 4 vCPUs (AMD EPYC)."]}}